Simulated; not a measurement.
{"material": "amorphous SiO₂/largely crystalline HfO₂ with an oxide layer of 50% Dy and 50% Zr, at 10.9×10¹⁴ cations/cm²", "family": "thinner and thicker dipole layers between amorphous silica and largely crystalline hafnia", "design": {"dopant": "Dy", "codopant": "Zr", "share": 50, "cations": 12}, "added_cations_1e14_per_cm2": {"Dy": 5.44, "Zr": 5.44}, "method": "Learned potentials made this structure. NEP89 quenched the two films, and PET-MAD relaxed them, and then, with every mass set to 25 u, melted the middle of the stack at 5000 K, held it at 3200 K for 4.5 ps, cooled it to 1400 K in 9 ps and then to 100 K, and relaxed it. r²SCAN in our DFT code at 500 eV (PAW, Γ point, dipole correction) then relaxed it for up to 12 steps, towards 0.12 eV/Å. Atoms tagged 0 stayed where the potentials put them, and those tagged 2 moved as one body. The undoped stacks' and crystalline oxides' values were calculated beforehand in our DFT code, with the same PAW files. A threshold shift is the vacuum step of a blank, which is the same stack with a layer of HfO₂, less this stack's. The learned potential is poor for open 4f shells, so it melted Y in place of Dy, and only the DFT relaxation tells the two apart. There Dy is trivalent, with its 4f electrons held in the core, so their levels are left out of the gap. The blank's layer has as many cations as this one. What HSE06 adds to the blank is taken from a blank with eight. No cell was tested for whether bonds still join the silica to the hafnia.", "check_against_measurements": "At this dose the method failed its check. With La, Al and Y, mean shifts from the blank were 0.37 V off, where predicting no shift gives 0.29, though the three came out in the measured order. From the stack with no layer, which wasn't the check's zero, they were 0.20 V off. The measured values were interpolated or scaled from other doses, and the other elements and quantities are unchecked at this one. Measured with Dy alone, in other stacks: about −0.25 V from a 1 nm cap, of which an unknown share reached the interface (Van Elshocht et al., Journal of Vacuum Science and Technology B 27, 209, 2009). No measured shift was compared for Zr.", "limits": "There is no silicon channel, gate metal or fixed charge, and the layer was put at the interface by hand. The potentials have no explicit long-range electrostatics. PET-MAD's energies favour large dipoles more than r²SCAN's do, so it probably exaggerates differences between layers. The slab's free faces can set its gap. The melt's height is fixed by an assumed volume for each oxide, which the added thickness mostly repeats.", "note": "This is one small glass. Its step scatters from glass to glass by 0.6 to 1.2 V, depending on the layer, so only the mean of many is a prediction. A state's shares are as our DFT code divides it among the atoms, and another division would give other shares.", "caution": "Some of these results are doubtful; see the notes after them.", "zero_of_the_shifts": "The blank only adds HfO₂ to HfO₂, which should shift nothing, yet its vacuum step lies 0.41 ± 0.05 V from that of the stack with no layer, for an unknown cause. So the zero of these shifts is unsure by about that much, and those from the blank were mostly more negative than the measured ones. This layer's mean shift is negative from the blank and positive from the stack with no layer, so the calculation doesn't show which way it moves a threshold.", "threshold_shift_of_all_cells_V": {"mean": -0.297, "standard_error": 0.068, "cells": 128, "mean_from_the_stack_with_no_layer": 0.113}, "r2SCAN": {"vacuum_step_hafnia_less_silica_eV": -0.053, "slab_gap_eV": 3.678, "highest_filled_state_shares": {"O": 0.95, "Si": 0.0, "Hf": 0.05, "Dy": 0.0, "Zr": 0.0}, "lowest_empty_state_shares": {"O": 0.38, "Si": 0.01, "Hf": 0.18, "Dy": 0.03, "Zr": 0.41}, "threshold_shift_V": -1.305, "largest_force_left_eV_per_angstrom": 0.08, "dopants": {"Dy": {"effective_coordination_number": 5.63, "oxygen_bond_angstrom": 2.264, "share_of_its_oxygens_on_Si": 0.36, "share_of_its_oxygens_on_Hf": 0.55}, "Zr": {"effective_coordination_number": 5.16, "oxygen_bond_angstrom": 2.069, "share_of_its_oxygens_on_Si": 0.22, "share_of_its_oxygens_on_Hf": 0.67}}, "Si_O_Si_bridges": 42, "oxygens_on_one_Si": 12, "O_O_bonds": 0}, "structure_from_the_learned_potentials": {"cell_angstrom": [10.5, 10.5, 30.0], "elements": "O Si O Si O O O Si Si Si Si O O O O O O O Si O O O O O O O O Si Si O O O Si Si Si Si O O O O O Si O Si Si O O Si O O O Si Si Si O O Si O O O O O O O O O O Si Si O O Si O O O O Hf O Hf O Hf O O O O O O O Hf O O O O Hf O Hf Hf Hf Hf Hf O O O O O O O O Hf Hf O O O O O O O O Hf Hf O O Hf O Hf O O Hf O Hf O Hf O O Hf O Hf O Hf Hf O Hf O O Dy Zr O O O Dy Zr Dy O O Dy O O O O Zr O O O O Dy O Dy O O Zr O Zr O O O O Zr", "tags": "111000110111011110001100110111010010110011110001111000000001000001000001122112111111121221121221221122221211112111222112122222222112112122121122111111111111111111111111111111111", "positions_angstrom": [[7.604, 5.825, 12.81], [7.302, 8.668, 15.943], [6.48, 2.32, 9.922], [8.991, 2.382, 6.257], [5.299, 9.043, 7.157], [9.316, 6.219, 5.171], [9.023, 6.593, 15.083], [9.092, 1.276, 11.404], [4.609, 7.704, 7.739], [4.843, 0.448, 13.458], [6.34, 2.359, 11.554], [1.975, 9.605, 9.639], [9.418, 9.768, 7.519], [5.795, 9.708, 13.195], [7.35, 5.41, 9.983], [1.416, 6.986, 9.744], [4.063, 5.345, 9.654], [3.86, 3.095, 8.045], [1.38, 1.75, 6.616], [6.755, 5.609, 5.164], [3.241, 0.009, 13.509], [4.874, 7.783, 9.304], [10.026, 8.776, 5.17], [5.055, 3.831, 5.905], [6.116, 3.932, 11.862], [8.72, 1.016, 9.835], [8.08, 2.36, 7.611], [4.418, 6.751, 10.438], [0.745, 5.549, 10.093], [1.086, 8.664, 11.875], [10.437, 7.407, 7.369], [7.735, 1.788, 12.162], [5.292, 5.45, 5.837], [2.692, 6.386, 6.188], [2.528, 0.639, 9.302], [8.342, 5.941, 8.797], [5.596, 6.522, 11.525], [9.813, 5.517, 9.386], [0.071, 2.704, 6.53], [8.96, 0.892, 5.553], [1.788, 4.309, 9.588], [1.982, 8.291, 10.568], [0.642, 5.244, 11.68], [10.014, 8.874, 11.514], [9.948, 10.167, 6.021], [8.339, 5.241, 7.356], [8.464, 3.611, 5.338], [7.506, 1.532, 8.902], [9.243, 7.699, 12.286], [9.422, 10.285, 12.072], [5.128, 1.605, 12.325], [4.161, 2.634, 6.523], [5.199, 0.071, 7.671], [8.218, 5.172, 5.737], [0.951, 0.298, 6.018], [2.693, 2.35, 5.851], [10.4, 7.28, 5.738], [2.547, 5.174, 7.281], [3.906, 0.121, 8.65], [9.956, 8.812, 9.892], [8.208, 7.57, 8.638], [5.4, 6.366, 7.204], [3.919, 6.022, 5.154], [6.625, 0.3, 8.379], [1.715, 1.569, 8.18], [2.641, 1.537, 10.601], [4.995, 1.237, 6.545], [9.597, 8.398, 8.369], [3.162, 4.442, 8.609], [3.12, 7.67, 7.082], [1.366, 6.71, 5.337], [6.77, 5.356, 11.51], [3.783, 0.322, 18.582], [1.907, 9.683, 24.842], [1.908, 6.185, 24.846], [9.289, 4.12, 14.069], [10.065, 4.59, 20.488], [1.905, 2.683, 24.842], [7.54, 3.261, 18.272], [3.674, 5.198, 18.933], [4.806, 1.058, 20.365], [0.84, 8.581, 14.89], [0.787, 4.301, 18.987], [3.312, 2.628, 20.091], [5.657, 2.644, 21.227], [4.312, 4.436, 22.832], [8.813, 1.806, 18.842], [9.562, 4.441, 22.831], [3.058, 7.934, 24.418], [5.434, 6.012, 21.197], [0.363, 9.499, 21.193], [9.565, 7.933, 22.833], [9.588, 6.935, 18.874], [3.054, 0.934, 24.415], [6.833, 0.936, 23.029], [1.977, 2.846, 18.514], [0.472, 9.683, 23.312], [5.723, 6.185, 23.317], [5.284, 7.927, 20.64], [9.573, 8.023, 20.661], [9.558, 0.94, 22.83], [1.587, 4.436, 23.028], [9.598, 9.687, 24.78], [9.596, 2.688, 24.782], [0.191, 6.315, 21.203], [9.6, 6.185, 24.788], [5.555, 9.849, 21.141], [6.629, 5.408, 17.268], [3.164, 5.433, 14.608], [8.448, 0.049, 17.888], [6.837, 4.437, 23.026], [0.467, 1.532, 14.304], [2.672, 3.666, 13.608], [6.25, 1.106, 18.876], [4.308, 0.935, 22.832], [7.159, 6.185, 24.845], [4.349, 9.686, 24.79], [1.626, 7.974, 17.97], [4.813, 4.376, 17.198], [8.304, 0.936, 24.414], [3.458, 8.048, 19.927], [4.349, 6.183, 24.785], [8.308, 7.934, 24.416], [1.592, 7.935, 23.026], [3.054, 4.433, 24.416], [7.156, 2.687, 24.843], [6.839, 7.934, 23.028], [5.719, 2.686, 23.316], [7.158, 9.684, 24.843], [7.551, 6.604, 18.705], [1.138, 1.046, 18.848], [5.72, 9.684, 23.317], [5.743, 3.854, 19.037], [5.616, 7.483, 18.666], [0.469, 2.686, 23.313], [3.296, 5.749, 16.58], [8.306, 4.436, 24.416], [1.583, 0.934, 23.025], [2.01, 9.95, 17.874], [0.471, 6.186, 23.316], [10.2, 9.66, 17.151], [4.55, 4.275, 20.59], [4.314, 7.941, 22.835], [4.346, 2.685, 24.784], [1.684, 3.067, 11.693], [2.832, 8.91, 14.781], [3.503, 7.25, 13.993], [6.695, 10.014, 16.712], [6.439, 7.576, 15.14], [7.185, 8.12, 13.155], [10.262, 10.34, 15.14], [10.336, 7.361, 16.778], [1.108, 5.759, 14.736], [3.309, 7.616, 11.217], [7.309, 5.141, 15.156], [1.233, 3.04, 16.515], [5.047, 4.646, 15.118], [3.658, 2.619, 17.131], [8.08, 8.028, 17.225], [3.555, 7.197, 18.142], [1.882, 0.159, 16.039], [8.381, 9.286, 14.838], [6.24, 2.709, 16.77], [8.855, 9.725, 19.598], [2.628, 2.002, 15.041], [4.835, 1.065, 15.009], [10.059, 0.89, 20.559], [8.684, 3.987, 16.738], [3.641, 8.858, 16.656], [5.19, 0.992, 17.1], [0.223, 2.835, 21.184], [9.979, 2.972, 15.59], [7.556, 7.556, 20.472], [9.075, 1.223, 16.168], [8.258, 4.72, 19.558], [10.281, 2.285, 11.538], [10.062, 5.895, 13.533]]}, "structure_after_r2SCAN": {"cell_angstrom": [10.5, 10.5, 30.0], "elements": "O Si O Si O O O Si Si Si Si O O O O O O O Si O O O O O O O O Si Si O O O Si Si Si Si O O O O O Si O Si Si O O Si O O O Si Si Si O O Si O O O O O O O O O O Si Si O O Si O O O O Hf O Hf O Hf O O O O O O O Hf O O O O Hf O Hf Hf Hf Hf Hf O O O O O O O O Hf Hf O O O O O O O O Hf Hf O O Hf O Hf O O Hf O Hf O Hf O O Hf O Hf O Hf Hf O Hf O O Dy Zr O O O Dy Zr Dy O O Dy O O O O Zr O O O O Dy O Dy O O Zr O Zr O O O O Zr", "tags": "111000110111011110001100110111010010110011110001111000000001000001000001122112111111121221121221221122221211112111222112122222222112112122121122111111111111111111111111111111111", "positions_angstrom": [[7.692, 5.751, 12.651], [7.367, 8.75, 15.776], [6.502, 2.376, 9.838], [8.991, 2.382, 6.257], [5.299, 9.043, 7.157], [9.316, 6.219, 5.171], [8.949, 6.551, 14.866], [9.036, 1.272, 11.37], [4.609, 7.704, 7.739], [4.939, 0.334, 13.184], [6.298, 2.339, 11.456], [1.955, 9.537, 9.486], [9.418, 9.768, 7.519], [5.915, 9.68, 12.726], [7.287, 5.381, 9.896], [1.397, 6.954, 9.69], [4.064, 5.349, 9.632], [3.86, 3.095, 8.045], [1.38, 1.75, 6.616], [6.755, 5.609, 5.164], [3.37, -0.121, 13.403], [4.938, 7.77, 9.29], [10.026, 8.776, 5.17], [5.055, 3.831, 5.905], [6.087, 3.902, 11.816], [8.687, 0.944, 9.814], [8.08, 2.36, 7.611], [4.435, 6.75, 10.414], [0.758, 5.51, 10.06], [1.133, 8.708, 11.793], [10.437, 7.407, 7.369], [7.651, 1.723, 12.113], [5.292, 5.45, 5.837], [2.692, 6.386, 6.188], [2.497, 0.59, 9.277], [8.342, 5.941, 8.797], [5.589, 6.475, 11.51], [9.794, 5.49, 9.409], [0.071, 2.704, 6.53], [8.96, 0.892, 5.553], [1.781, 4.27, 9.544], [1.977, 8.271, 10.479], [0.726, 5.215, 11.642], [10.055, 8.907, 11.482], [9.948, 10.167, 6.021], [8.339, 5.241, 7.356], [8.464, 3.611, 5.338], [7.513, 1.524, 8.881], [9.31, 7.703, 12.212], [9.505, 10.331, 12.059], [5.038, 1.569, 12.098], [4.161, 2.634, 6.523], [5.199, 0.071, 7.671], [8.218, 5.172, 5.737], [0.951, 0.298, 6.018], [2.693, 2.35, 5.851], [10.4, 7.28, 5.738], [2.547, 5.174, 7.281], [3.906, 0.121, 8.65], [9.962, 8.843, 9.868], [8.208, 7.57, 8.638], [5.4, 6.366, 7.204], [3.919, 6.022, 5.154], [6.625, 0.3, 8.379], [1.715, 1.569, 8.18], [2.517, 1.418, 10.62], [4.995, 1.237, 6.545], [9.597, 8.398, 8.369], [3.162, 4.442, 8.609], [3.12, 7.67, 7.082], [1.366, 6.71, 5.337], [6.757, 5.308, 11.434], [4.311, 0.434, 18.205], [2.232, 9.808, 24.437], [2.233, 6.31, 24.442], [9.453, 4.063, 13.832], [10.306, 4.728, 20.119], [2.231, 2.808, 24.438], [7.794, 3.34, 18.015], [3.626, 5.049, 18.713], [5.179, 1.197, 20.011], [0.876, 8.554, 14.695], [0.954, 4.432, 18.572], [3.652, 2.628, 19.831], [6.036, 2.79, 20.831], [4.637, 4.561, 22.428], [9.215, 1.975, 18.543], [9.887, 4.566, 22.427], [3.383, 8.059, 24.013], [5.618, 6.162, 20.811], [0.664, 9.553, 20.773], [9.891, 8.058, 22.428], [9.668, 6.932, 18.628], [3.38, 1.059, 24.01], [7.158, 1.061, 22.625], [2.282, 3.036, 18.271], [0.797, 9.808, 22.908], [6.048, 6.31, 22.912], [5.416, 8.079, 20.235], [9.746, 8.157, 20.3], [9.884, 1.065, 22.425], [1.912, 4.561, 22.623], [9.924, 9.812, 24.376], [9.922, 2.813, 24.378], [0.471, 6.446, 20.81], [9.925, 6.31, 24.384], [5.881, 9.962, 20.738], [6.889, 5.464, 16.875], [3.192, 5.376, 14.413], [8.61, 0.246, 17.679], [7.162, 4.562, 22.622], [0.723, 1.52, 14.08], [2.737, 3.602, 13.488], [6.705, 1.419, 18.473], [4.634, 1.06, 22.428], [7.484, 6.31, 24.441], [4.674, 9.811, 24.386], [1.629, 8.024, 17.804], [5.029, 4.541, 16.884], [8.629, 1.061, 24.01], [3.614, 8.578, 19.404], [4.674, 6.308, 24.381], [8.634, 8.059, 24.012], [1.917, 8.06, 22.622], [3.38, 4.558, 24.012], [7.481, 2.812, 24.439], [7.164, 8.059, 22.624], [6.044, 2.811, 22.912], [7.483, 9.809, 24.438], [7.612, 6.586, 18.445], [1.612, 1.105, 18.612], [6.045, 9.809, 22.913], [5.966, 4.074, 18.684], [5.54, 7.211, 18.372], [0.794, 2.811, 22.909], [3.384, 5.743, 16.362], [8.632, 4.561, 24.011], [1.908, 1.06, 22.621], [2.516, 9.922, 17.874], [0.796, 6.311, 22.912], [10.136, 9.679, 16.83], [4.797, 4.355, 20.277], [4.639, 8.066, 22.431], [4.671, 2.81, 24.38], [1.58, 2.963, 11.731], [2.883, 8.825, 14.69], [3.431, 7.178, 13.766], [6.9, 10.142, 16.538], [6.319, 7.864, 14.978], [7.215, 8.038, 13.061], [10.331, 10.337, 14.916], [10.331, 7.425, 16.551], [1.112, 5.682, 14.684], [3.31, 7.628, 11.129], [7.479, 4.822, 14.891], [1.523, 2.981, 16.319], [5.145, 4.739, 14.827], [3.968, 2.74, 16.837], [8.099, 8.003, 17.014], [3.444, 7.085, 17.952], [2.128, 0.043, 15.966], [8.464, 9.278, 14.638], [6.554, 2.947, 16.332], [9.061, 9.895, 19.359], [2.824, 1.867, 14.874], [5.09, 1.006, 14.71], [10.463, 1.012, 20.178], [8.996, 4.026, 16.518], [3.745, 8.616, 16.512], [5.532, 1.235, 16.715], [0.601, 2.993, 20.78], [10.271, 3.026, 15.373], [7.619, 7.782, 20.05], [9.229, 1.334, 15.864], [8.426, 4.767, 19.322], [10.12, 2.391, 11.437], [10.12, 5.922, 13.411]]}, "notes_on_the_results": {"known_limit": "Where our DFT code holds a lanthanide's 4f shell in the core, it uses pslibrary's PAW files with an added f projector. That projector was set by agreement with VASP, so a repeat in VASP isn't wholly independent. "}, "run_times": ["melt and quench of 2 cells with the learned potential PET-MAD, 64 runs (177 atoms): 2,281 to 5,021 s each on 4 vCPUs (AMD EPYC, Intel Xeon).", "r²SCAN relaxation in our DFT code, 128 runs (177 atoms): 111 to 1,542 s each on 16 vCPUs (AMD EPYC, Intel Xeon).", "HSE06 single point in our DFT code, 4 runs (177 atoms): 526 to 774 s each on 16 vCPUs (AMD EPYC)."]}